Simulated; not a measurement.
{"formula": "ScIr4Zn8", "space_group": "I4/mmm", "property": "Mössbauer parameters", "of": {"nucleus": "193Ir"}, "method": {"name": "r²SCAN", "program": "dft", "known_error": "These runs use's own PAW data, which differ from the ground state's."}, "notes": ["Spin–orbit coupling is left out, which can move the gradients at and beside Ir. In our tests it moved some heavy elements' by next to nothing, and Bi's in Bi₂Se₃ by over half."], "structure": {"cell": {"a": 8.438, "c": 5.579}, "sites": [["Sc", "2a", 0, 0, 0], ["Ir", "8f", 0.25, 0.25, 0.25], ["Zn", "8i", 0.3266, 0, 0], ["Zn", "8j", 0.2747, 0.5, 0]], "relaxed_in": "r²SCAN", "starting_structure": "a guess, made by putting other elements into a known structure and scaling its cell"}, "values": {"sites": {"Ir": {"isomer_shift_mm_per_s": -0.34, "quadrupole_splitting_mm_per_s": -4.24, "Vzz_1e21_V_per_m2": -27.4, "asymmetry": 0.06, "Vzz_axis": "towards a neighbouring Ir"}}}, "ground_state": {"method": "r²SCAN", "program": "dft", "energy_above_hull_meV_per_atom": 67, "magnetic_order": "none"}, "notes_on_the_results": {"notes": ["The parameters are for atoms at rest. Velocities are for the γ ray of 73 keV. The splitting has the sign of eQVzz, for the ground level's tabulated quadrupole moment Q of +751 mb (Stone, IAEA, INDC(NDS)-0833, 2021).", "By Löwdin's projections in the DFT code, Ir's d orbitals hold 8.52 electrons, and dxy + dx²−y² − (dxz + dyz)/2 − dz² is +0.13, with z along the axis of Vzz. These counts move charge from anions to cations, so they compare only between sites with like neighbours, and to about 0.03 electron. A positive imbalance makes Vzz more positive, but uneven p orbitals, which aren't counted, often outweigh it.", "The isomer shift is against Ir metal, from the density at the nucleus by a straight line that is fitted to the measured shifts of 7 sites. So few sites make the known error itself unsure, and five of them are complex ions, which we calculated in salts of our own choice."]}, "run_times": {"this_property": ["r²SCAN single point with electric field gradients (13 atoms, 1,215 k-points): 70 s on 4 vCPUs (Intel Xeon).", "r²SCAN single point with electric field gradients on a coarser k-mesh as a check (13 atoms, 500 k-points): 20 s on 4 vCPUs (Intel Xeon).", "r²SCAN single point (13 atoms, 500 k-points): 60 s on 4 vCPUs (Intel Xeon).", "Together these used 10 vCPU-minutes."]}}